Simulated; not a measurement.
{"series": "Ions by the loss of X from Si(OtBu)X3, in the gas", "what_changes": "the ligand X", "about": "These values are gathered from the members' own records, and the series may have further members that aren't given here. A pair of members is compared in the methods that have both. The methods disagree on it if two put it in opposite orders, each by more than any stated margin, and it's otherwise too close to tell if one is within that margin. Signs are counted likewise. A percentage is null where the mean size is within the margin. Agreement between methods doesn't show that they're right.", "quantities": [{"quantity": "the threshold at 0 K of dissociative attachment, with the electron on what is lost, in eV", "methods_and_checks": ["A threshold is the least energy that an electron has to bring for the parts at rest, with no barrier or resonance calculated, and a negative one means that the step gives out energy. Single points in PySCF, in a triple-zeta basis with diffuse functions (quadruple zeta for CCSD(T)), on ωB97X-D3(BJ) structures, with a shared spin–orbit shift and, unless the value is vertical, zero-point energy. A member may never have been made. Each ion has the lowest form that any start reached. Other isomers weren't searched for, and may lie lower. Thresholds of attachment aren't checked against measurements."], "members": [{"member": "e⁻ + SiH3(OtBu) → SiH2(OtBu) + H⁻ (X = H)", "ωB97M-V": 3.17, "PBE0-D3(BJ)": 3.11, "r²SCAN-D4": 3.03, "B2GP-PLYP-D3(BJ)": 3.32, "CCSD(T)": 3.2}, {"member": "e⁻ + SiMe3(OtBu) → SiMe2(OtBu) + CH3⁻ (X = Me)", "ωB97M-V": 3.99, "PBE0-D3(BJ)": 3.86, "r²SCAN-D4": 3.75, "B2GP-PLYP-D3(BJ)": 3.91, "CCSD(T)": 3.9}, {"member": "e⁻ + SiF3(OtBu) → SiF2(OtBu) + F⁻ (X = F)", "ωB97M-V": 3.74, "PBE0-D3(BJ)": 3.55, "r²SCAN-D4": 3.59, "B2GP-PLYP-D3(BJ)": 3.64, "CCSD(T)": 3.78}, {"member": "e⁻ + SiCl3(OtBu) → SiCl2(OtBu) + Cl⁻ (X = Cl)", "ωB97M-V": 1.3, "PBE0-D3(BJ)": 1.16, "r²SCAN-D4": 1.09, "B2GP-PLYP-D3(BJ)": 1.22, "CCSD(T)": 1.29}, {"member": "e⁻ + Si(OMe)3(OtBu) → Si(OMe)2(OtBu) + OCH3⁻ (X = OMe, methoxo)", "ωB97M-V": 3.92, "PBE0-D3(BJ)": 3.65, "r²SCAN-D4": 3.58, "B2GP-PLYP-D3(BJ)": 3.83}], "agreement": {"margin": 0.05, "all methods": {"on_each_member's_sign": {"agree": 5, "disagree": 0}, "on_each_pair's_order": {"agree": 9, "disagree": 0, "too_close_to_tell": 1}}, "PBE0-D3(BJ) against ωB97M-V": {"on_each_member's_sign": {"agree": 5, "disagree": 0}, "on_each_pair's_order": {"agree": 10, "disagree": 0}, "mean_difference": -0.158, "mean_absolute_difference_as_percent_of_the_mean_size": 4.9, "mean_absolute_difference_in_changes_between_members_as_percent_of_their_mean_size": 7.8}, "r²SCAN-D4 against ωB97M-V": {"on_each_member's_sign": {"agree": 5, "disagree": 0}, "on_each_pair's_order": {"agree": 9, "disagree": 0, "too_close_to_tell": 1}, "mean_difference": -0.216, "mean_absolute_difference_as_percent_of_the_mean_size": 6.7, "mean_absolute_difference_in_changes_between_members_as_percent_of_their_mean_size": 8.0}, "B2GP-PLYP-D3(BJ) against ωB97M-V": {"on_each_member's_sign": {"agree": 5, "disagree": 0}, "on_each_pair's_order": {"agree": 10, "disagree": 0}, "mean_difference": -0.04, "mean_absolute_difference_as_percent_of_the_mean_size": 3.1, "mean_absolute_difference_in_changes_between_members_as_percent_of_their_mean_size": 8.3}, "CCSD(T) against ωB97M-V": {"on_each_member's_sign": {"agree": 4, "disagree": 0}, "on_each_pair's_order": {"agree": 6, "disagree": 0}, "mean_difference": -0.0075, "mean_absolute_difference_as_percent_of_the_mean_size": 1.4, "mean_absolute_difference_in_changes_between_members_as_percent_of_their_mean_size": 5.0}}}, {"quantity": "the threshold at 0 K of dissociative ionisation, in eV", "methods_and_checks": ["A threshold is the least energy that an electron has to bring for the parts at rest, with no barrier or resonance calculated, and a negative one means that the step gives out energy. Single points in PySCF, in a triple-zeta basis with diffuse functions (quadruple zeta for CCSD(T)), on ωB97X-D3(BJ) structures, with a shared spin–orbit shift and, unless the value is vertical, zero-point energy. A member may never have been made. Each ion has the lowest form that any start reached. Other isomers weren't searched for, and may lie lower. The check that follows covers only the members that are marked as within it. On 16 measured thresholds of dissociative ionisation (of halomethanes, three hydrides and three carbonyls), ωB97M-V is off by a mean of 0.25 eV (2.1%), which passes the limit of 3% that was set beforehand, as do its trends."], "members": [{"member": "e⁻ + SiH3(OtBu) → SiH2(OtBu)⁺ + H + 2 e⁻ (X = H)", "ωB97M-V": 10.48, "PBE0-D3(BJ)": 10.44, "r²SCAN-D4": 10.49, "B2GP-PLYP-D3(BJ)": 10.4, "CCSD(T)": 10.57}, {"member": "e⁻ + SiMe3(OtBu) → SiMe2(OtBu)⁺ + CH3 + 2 e⁻ (X = Me)", "ωB97M-V": 9.64, "PBE0-D3(BJ)": 9.57, "r²SCAN-D4": 9.45, "B2GP-PLYP-D3(BJ)": 9.53, "CCSD(T)": 9.72}, {"member": "e⁻ + SiF3(OtBu) → SiF2(OtBu)⁺ + F + 2 e⁻ (X = F)", "ωB97M-V": 14.4, "PBE0-D3(BJ)": 14.3, "r²SCAN-D4": 14.41, "B2GP-PLYP-D3(BJ)": 14.37, "CCSD(T)": 14.54}, {"member": "e⁻ + SiCl3(OtBu) → SiCl2(OtBu)⁺ + Cl + 2 e⁻ (X = Cl)", "ωB97M-V": 11.72, "PBE0-D3(BJ)": 11.7, "r²SCAN-D4": 11.7, "B2GP-PLYP-D3(BJ)": 11.61, "CCSD(T)": 11.73}, {"member": "e⁻ + Si(OMe)3(OtBu) → Si(OMe)2(OtBu)⁺ + OCH3 + 2 e⁻ (X = OMe, methoxo)", "ωB97M-V": 11.06, "PBE0-D3(BJ)": 10.92, "r²SCAN-D4": 10.9, "B2GP-PLYP-D3(BJ)": 11.04}], "agreement": {"margin": 0.05, "all methods": {"on_each_member's_sign": {"agree": 5, "disagree": 0}, "on_each_pair's_order": {"agree": 10, "disagree": 0}}, "PBE0-D3(BJ) against ωB97M-V": {"on_each_member's_sign": {"agree": 5, "disagree": 0}, "on_each_pair's_order": {"agree": 10, "disagree": 0}, "mean_difference": -0.074, "mean_absolute_difference_as_percent_of_the_mean_size": 0.6, "mean_absolute_difference_in_changes_between_members_as_percent_of_their_mean_size": 2.8}, "r²SCAN-D4 against ωB97M-V": {"on_each_member's_sign": {"agree": 5, "disagree": 0}, "on_each_pair's_order": {"agree": 10, "disagree": 0}, "mean_difference": -0.07, "mean_absolute_difference_as_percent_of_the_mean_size": 0.7, "mean_absolute_difference_in_changes_between_members_as_percent_of_their_mean_size": 5.3}, "B2GP-PLYP-D3(BJ) against ωB97M-V": {"on_each_member's_sign": {"agree": 5, "disagree": 0}, "on_each_pair's_order": {"agree": 10, "disagree": 0}, "mean_difference": -0.07, "mean_absolute_difference_as_percent_of_the_mean_size": 0.6, "mean_absolute_difference_in_changes_between_members_as_percent_of_their_mean_size": 2.4}, "CCSD(T) against ωB97M-V": {"on_each_member's_sign": {"agree": 4, "disagree": 0}, "on_each_pair's_order": {"agree": 6, "disagree": 0}, "mean_difference": 0.08, "mean_absolute_difference_as_percent_of_the_mean_size": 0.7, "mean_absolute_difference_in_changes_between_members_as_percent_of_their_mean_size": 2.6}}}, {"quantity": "the threshold at 0 K of dissociative attachment, with the electron on what remains, in eV", "methods_and_checks": ["A threshold is the least energy that an electron has to bring for the parts at rest, with no barrier or resonance calculated, and a negative one means that the step gives out energy. Single points in PySCF, in a triple-zeta basis with diffuse functions (quadruple zeta for CCSD(T)), on ωB97X-D3(BJ) structures, with a shared spin–orbit shift and, unless the value is vertical, zero-point energy. A member may never have been made. Each ion has the lowest form that any start reached. Other isomers weren't searched for, and may lie lower. Thresholds of attachment aren't checked against measurements."], "members": [{"member": "e⁻ + SiH3(OtBu) → SiH2(OtBu)⁻ + H (X = H)", "ωB97M-V": 2.62, "PBE0-D3(BJ)": 2.56, "r²SCAN-D4": 2.62, "B2GP-PLYP-D3(BJ)": 2.72, "CCSD(T)": 2.67}, {"member": "e⁻ + SiMe3(OtBu) → SiMe2(OtBu)⁻ + CH3 (X = Me)", "ωB97M-V": 2.99, "PBE0-D3(BJ)": 2.95, "r²SCAN-D4": 2.82, "B2GP-PLYP-D3(BJ)": 2.98, "CCSD(T)": 2.93}, {"member": "e⁻ + SiF3(OtBu) → SiF2(OtBu)⁻ + F (X = F)", "ωB97M-V": 4.97, "PBE0-D3(BJ)": 4.95, "r²SCAN-D4": 5.15, "B2GP-PLYP-D3(BJ)": 5.12, "CCSD(T)": 5.14}, {"member": "e⁻ + SiCl3(OtBu) → SiCl2(OtBu)⁻ + Cl (X = Cl)", "ωB97M-V": 2.33, "PBE0-D3(BJ)": 2.38, "r²SCAN-D4": 2.47, "B2GP-PLYP-D3(BJ)": 2.38, "CCSD(T)": 2.37}, {"member": "e⁻ + Si(OMe)3(OtBu) → Si(OMe)2(OtBu)⁻ + OCH3 (X = OMe, methoxo)", "ωB97M-V": 3.87, "PBE0-D3(BJ)": 3.76, "r²SCAN-D4": 3.77, "B2GP-PLYP-D3(BJ)": 4.06}], "agreement": {"margin": 0.05, "all methods": {"on_each_member's_sign": {"agree": 5, "disagree": 0}, "on_each_pair's_order": {"agree": 10, "disagree": 0}}, "PBE0-D3(BJ) against ωB97M-V": {"on_each_member's_sign": {"agree": 5, "disagree": 0}, "on_each_pair's_order": {"agree": 10, "disagree": 0}, "mean_difference": -0.036, "mean_absolute_difference_as_percent_of_the_mean_size": 1.7, "mean_absolute_difference_in_changes_between_members_as_percent_of_their_mean_size": 5.5}, "r²SCAN-D4 against ωB97M-V": {"on_each_member's_sign": {"agree": 5, "disagree": 0}, "on_each_pair's_order": {"agree": 10, "disagree": 0}, "mean_difference": 0.01, "mean_absolute_difference_as_percent_of_the_mean_size": 3.5, "mean_absolute_difference_in_changes_between_members_as_percent_of_their_mean_size": 14.4}, "B2GP-PLYP-D3(BJ) against ωB97M-V": {"on_each_member's_sign": {"agree": 5, "disagree": 0}, "on_each_pair's_order": {"agree": 10, "disagree": 0}, "mean_difference": 0.096, "mean_absolute_difference_as_percent_of_the_mean_size": 3.0, "mean_absolute_difference_in_changes_between_members_as_percent_of_their_mean_size": 7.7}, "CCSD(T) against ωB97M-V": {"on_each_member's_sign": {"agree": 4, "disagree": 0}, "on_each_pair's_order": {"agree": 6, "disagree": 0}, "mean_difference": 0.05, "mean_absolute_difference_as_percent_of_the_mean_size": 2.5, "mean_absolute_difference_in_changes_between_members_as_percent_of_their_mean_size": 8.4}}}]}